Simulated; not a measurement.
{"formula": "Mg2SeS", "space_group": "R-3m", "property": "point defect", "of": {"defect": "S on Se's site"}, "method": {"name": "HSE06 supercell at one k-point, with the atoms held where r²SCAN left them after a search in PBEsol, and corrected for its size", "program": "VASP 6.6.1, with our DFT code for the band gap and the permittivities, and pydefect 0.10.1 for the correction"}, "notes": ["Charges from +2 to −2 were calculated, in a supercell of 48 atoms whose images lie 10.0 Å apart. There, at one mean-value k-point, away from Γ, VASP relaxed 16 defect structures with PBEsol, and then, with r²SCAN, the best at each charge that the defect held. A relaxation stops, often at its first step in the second functional, once it is predicted to gain under 4 meV more in the first or 8 meV in the second, and that gain is counted. One that runs out of steps may have up to 50 meV left. The size correction (after Kumagai and Oba) uses a static permittivity of 15.9 to 16.1 by axis.", "VASP then ran HSE06 on one of the defect's structures and on the perfect cell, with the atoms held. Those are the states that were stable in r²SCAN or might become so, and the hybrid hasn't tested any other charge. The valence-band top is the perfect cell's highest level, moved by r²SCAN's step from its k-point to the true top, and the gap of 2.9 eV is HSE06's by our DFT code.", "An electron that might trap itself beside it wasn't sought. Only the nearest neighbours are listed, so longer bonds may be left out.", "The remaining notes are on the crystal's structure and ground state.", "The gap in r²SCAN is typically 20 to 30% too narrow, by our tests."], "caution": "Some of these results are doubtful; see the notes after them.", "values": {"host_band_gap_eV": 2.89, "stable_charges": [0], "transition_levels": []}, "structure": {"cell": {"a": 3.775, "c": 18.497}, "sites": [["Mg", "6c", 0, 0, 0.2469], ["Se", "3a", 0, 0, 0], ["S", "3b", 0, 0, 0.5]], "relaxed_in": "r²SCAN", "starting_structure": "a calculated one from the Alexandria database"}, "ground_state": {"method": "r²SCAN", "program": "our DFT code", "energy_above_hull_meV_per_atom": 19, "magnetic_order": "none"}, "notes_on_the_results": {"notes": ["The defect is neutral at every Fermi level, with no level found in the gap. No positive state was found to be stable in the gap. No negative state was found to be stable in the gap.", "Counting from the valence-band top, the study from r²SCAN's energies, in the same gap, has no level in the gap.", "At a charge of 0, it has 6 Mg at 2.63 Å, where Se had 6 Mg at 2.70 Å.", "HSE06 often makes so wide a gap too narrow, by a few tenths of an eV or, in the widest, by over 2 eV, so levels may lie further from one edge or both than is given, and one just inside the true gap may be missed."], "on_the_method": {"known_error": "This sort of defect wasn't checked systematically, but donors' levels deeper than 0.1 eV were 0.3 eV from measured ones on average, and anion vacancies' 0.5 eV."}}, "run_times": {"this_property": ["Our DFT code, r²SCAN single point (4 atoms, 108 k-points): 4 s on 4 vCPUs (Intel Xeon).", "Our DFT code, HSE06 single point (4 atoms, 108 k-points): 10 s on 16 vCPUs (Intel Xeon).", "Our DFT code, r²SCAN single point with band energies (4 atoms, 256 k-points, bands at 4 k-points): 6 s on 4 vCPUs (Intel Xeon).", "Our DFT code, r²SCAN DFPT Γ-point phonons, permittivity and Born charges with their ground state (4 atoms, 108 k-points, further k-points of its own for the field's response): 18 s on 4 vCPUs (AMD EPYC).", "pydefect, finite-size charge corrections, 18 runs: 2 to 3 s each on 4 vCPUs (AMD EPYC), summing to 45 s.", "Its runs, timed or not, include those on the perfect crystal, and the semilocal search for the defect's structures."]}}